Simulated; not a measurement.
{"material": "amorphous Sb₂₂Ge₂₁As₁₉Se₃₈", "nominal_atomic_percent": {"As": 19.0, "Ge": 21.0, "Sb": 22.0, "Se": 38.0}, "how_its_cells_were_made": "A learned potential (a NEP) cooled 6 melts of about 100 atoms (starting temperature 1200 K) at 0.7 K/ps, under 0.3 GPa, and another, PET-MAD, annealed them. VASP, in r²SCAN+rVV10 without spin, then relaxed each glass's atoms and volume at 0 K. The melts were cooled under a load, which was chosen to bring six trial glasses near their measured densities. So fast a quench leaves more disorder than a real glass has, and the composition may really crystallise or unmix.", "cell": "Number 2 of 6. One cell's values scatter about the glass's.", "atoms_in_the_cell": {"As": 19, "Ge": 21, "Sb": 23, "Se": 39}, "structure": {"method": "A learned potential's quench, last relaxed in r²SCAN+rVV10 by our DFT code.", "cubic_cell_side_angstrom": 14.338, "positions_angstrom": {"As": [[6.16, 9.05, 11.68], [2.91, 6.75, 7.56], [13.32, 4.96, 13.57], [12.89, 2.41, 6.17], [10.34, 2.37, 3.16], [12.25, 11.62, 3.64], [10.22, 11.41, 5.01], [2.23, 7.67, 4.02], [6.03, 6.79, 4.98], [9.51, 10.19, 0.82], [12.12, 9.04, 12.4], [12.52, 1.07, 8.19], [9.4, 0.33, 6.55], [2.59, 12.79, 10.31], [11.06, 4.6, 0.2], [3.89, 9.34, 10.82], [1.82, 13.85, 8.24], [8.98, 13.45, 4.44], [10.84, 14.31, 3.02]], "Ge": [[7.15, 1.27, 6.48], [0.47, 2.36, 14.27], [11.62, 8.35, 6.16], [5.21, 5.54, 7.03], [10.57, 2.04, 9.77], [1.61, 10.35, 3.14], [3.49, 9.77, 14.26], [7.53, 2.32, 13.64], [11.27, 2.22, 13.98], [2.74, 13.48, 0.52], [4.23, 7.29, 9.48], [0.72, 11.15, 10.4], [9.19, 10.03, 3.26], [6.36, 12.37, 9.79], [7.12, 11.34, 11.9], [12.84, 6.74, 11.94], [14.25, 10.26, 12.63], [2.71, 13.53, 3.73], [10.47, 2.4, 5.59], [9.78, 5.1, 12.46], [3.63, 0.77, 7.01]], "Sb": [[2.72, 5.68, 0.14], [11.83, 8.82, 0.76], [1.61, 5.22, 5.0], [7.11, 4.17, 1.15], [3.93, 3.3, 1.34], [7.69, 1.85, 2.76], [0.14, 6.18, 1.31], [7.81, 8.54, 5.8], [12.3, 4.74, 7.41], [4.24, 6.9, 2.44], [11.24, 13.44, 12.17], [5.74, 0.24, 13.28], [0.4, 1.33, 9.61], [4.32, 3.06, 8.43], [14.05, 4.05, 3.16], [11.89, 12.56, 7.97], [6.65, 0.62, 10.52], [4.05, 8.43, 5.89], [9.19, 7.53, 0.84], [4.17, 11.15, 8.88], [9.19, 9.56, 9.41], [1.53, 4.65, 11.07], [0.19, 12.08, 6.75]], "Se": [[3.9, 10.07, 2.2], [0.77, 10.03, 8.26], [7.9, 11.47, 8.14], [2.94, 11.56, 5.01], [1.25, 3.59, 8.57], [6.91, 10.14, 3.93], [4.46, 13.96, 2.14], [13.34, 6.46, 5.72], [2.29, 1.13, 5.07], [1.4, 2.32, 2.22], [7.18, 12.51, 13.96], [13.29, 9.81, 4.89], [4.18, 1.49, 10.54], [8.33, 3.39, 11.62], [6.96, 2.71, 8.34], [4.0, 4.51, 3.72], [11.24, 5.49, 10.61], [12.9, 0.98, 0.78], [5.56, 13.79, 6.46], [4.02, 5.35, 10.93], [13.69, 12.2, 13.74], [9.38, 0.82, 14.29], [9.47, 10.81, 11.7], [12.16, 1.71, 11.77], [6.7, 2.94, 4.88], [13.2, 12.84, 10.25], [6.45, 6.87, 8.77], [9.84, 4.52, 6.51], [9.73, 14.06, 10.11], [9.77, 7.8, 4.07], [1.36, 8.75, 13.85], [5.44, 8.45, 13.86], [3.44, 11.88, 13.19], [2.14, 0.82, 13.34], [11.64, 9.83, 8.66], [12.74, 13.89, 4.53], [0.99, 12.99, 2.08], [8.65, 7.17, 12.65], [0.4, 6.9, 10.46]]}}, "density": {"method": "The volume that VASP's r²SCAN+rVV10 gave after the learned potential's quench.", "known_error": "It was about 4% under the measured density in 32 chalcogenide glasses and films.", "g_per_cm3": 4.97}, "thermal_conductivity": {"method": "Calculated by the harmonic theory of Allen and Feldman, in r²SCAN+rVV10 without spin, by our plane-wave PAW DFT code. That relaxed the cell's atoms again at its volume, to 0.003 eV/Å, and found its force constants by perturbation theory, at 300 eV and Γ. They were interpolated to 4×4×4 wavevectors, with the long-ranged forces of the Born charges. A mode's diffusivity sums its couplings to the others by the heat flux, and we gave that sum's delta function a Gaussian's standard deviation of 0.39 meV, which is four spacings of the lower half of the modes. The modes have Bose–Einstein statistics, and the structure is frozen at every temperature. Anharmonicity, the long free paths of sound waves, any electrons' heat and a film's interfaces are left out.", "known_error": "It usually reads low, and it failed its check on changes. For about 35 chalcogenide glasses and films at room temperature, it gave a median of about 0.75 of the measured value, and 0.6 to 1.15 for eight in ten. Most bulk selenides read about 0.7, as did Ge₂Sb₂Te₅, the best-measured film, while one laboratory's films and two Te-rich glasses mostly read high. It followed the changes among bulk Ge–Ga–Se glasses, but among like tellurides it did worse than assuming none. Other temperatures are unchecked, and many such glasses soften or crystallise below 600 K.", "at_300_k_w_per_m_k": 0.159, "along_x_y_and_z_at_300_k_w_per_m_k": [0.169, 0.157, 0.15], "by_temperature_w_per_m_k": {"100 K": 0.144, "150 K": 0.153, "200 K": 0.156, "250 K": 0.158, "300 K": 0.159, "400 K": 0.16, "500 K": 0.16, "600 K": 0.16}}, "dielectric_response": {"method": "Perturbation theory in r²SCAN+rVV10 by our DFT code, on one shifted k-point, with the ions' part from the harmonic modes at Γ. One soft mode can dominate that part in a cell.", "known_error": "These weren't checked against measurements, and defect levels in a quenched cell's gap can inflate them. In 99 chalcogenide cells the electronic constant was a median 6% above that of a method in VASP, and the static one 9%. In this cell, the program warned that the k-points may be too few for this response.", "electronic_dielectric_constant": 13.0, "static_dielectric_constant": 24.4, "mean_born_charges_e": {"As": -0.48, "Ge": 2.12, "Sb": 1.73, "Se": -1.93}}, "run_times": ["r²SCAN+rVV10 relaxation, perturbation theory with a field and Allen–Feldman sums in our DFT code (102 atoms): 1,317 s on 16 vCPUs (AMD EPYC)."]}